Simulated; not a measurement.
{"formula": "V4Cr3Co", "space_group": "Pmmm", "property": "magnetic moments under pressure", "method": {"name": "r²SCAN, from cells of slightly less and more volume with the shape and atoms relaxed, at 0 K", "program": "dft", "known_error": "In our tests of r²SCAN on three strongly magnetic metals, the net moment's fall with pressure was within 12% of the measured one in two of them, but three times too small in YFe₂, and in 29 crystals whose d ln m/d ln V was 1 or more, another meta-GGA found no magnetic order in half, and typically differed by a factor of two in the rest."}, "notes": ["r²SCAN can give V, Cr or Mn moments that are too large, or that the real metal lacks, and may then make it far too soft. In one test, on ten metals in which a third or more of the atoms were of those elements and had at least 1 μB, three bulk moduli were 24 to 43% below the measured ones, and the rest within 18%.", "The remaining notes are on the crystal's structure and ground state.", "r²SCAN puts the magnetic metals Cr, Fe and Co too low in energy beside many of their compounds, so one that has been made can seem unstable, most of all where that element is among its competing phases.", "r²SCAN can give a metal moments that are too large, or that the real one lacks, and can choose the wrong order."], "caution": "The crystal's structure or ground state is in some doubt; see the notes after the results.", "values": {"log_moment_slope_with_log_volume": 5.29, "hydrostatic_bulk_modulus_GPa": 135}, "structure": {"cell": {"a": 2.94, "b": 4.128, "c": 8.202}, "sites": [["V", "1a", 0, 0, 0], ["V", "1c", 0, 0, 0.5], ["V", "2r", 0, 0.5, 0.2497], ["Cr", "1f", 0.5, 0.5, 0], ["Cr", "2s", 0.5, 0, 0.2553], ["Co", "1h", 0.5, 0.5, 0.5]], "relaxed_in": "r²SCAN", "starting_structure": "a calculated one from the Alexandria database"}, "ground_state": {"method": "r²SCAN", "program": "dft", "energy_above_hull_meV_per_atom": 46, "magnetic_order": "ferrimagnetic", "kind_of_order_is_decided_in_this_method": false}, "notes_on_the_results": {"notes": ["With 2% less and more volume (steps of 0.02 in ln V), and the shape and atoms relaxed, in the same magnetic order, the pressure changes by +2.87 and −2.52 GPa, which is a bulk modulus of 135 GPa. Each 1% of volume changes a by 0.34%, b by 0.31% and c by 0.35%.", "The integral of the spin density's size, which is 1.32 μB per atom, changes by −10.81% when squeezed and by +10.35% when stretched, so d ln m/d ln V is 5.29. The net moment changes by +0.030 and −0.042 μB per formula unit.", "The remaining notes are on the crystal's structure and ground state.", "The magnetic order is undecided, since the lowest states are too close to rank with confidence."]}, "run_times": {"this_property": ["r²SCAN relaxation in a fixed cell, 8 runs (8 atoms, 864 k-points, spin-polarised): from 14 s (1 step) to 48 s (3 steps) on 16 vCPUs, summing to 4.4 min."]}}